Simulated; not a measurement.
{"formula": "Si2NCl5", "space_group": "P2_1/c", "property": "effective masses", "method": {"name": "r²SCAN+rVV10 without spin–orbit coupling or phonons, as the bare bands' conductivity masses, averaged over each edge's carriers at 300 K", "program": "The DFT code and BoltzTraP2 26.3.1"}, "notes": ["A carrier's mass is the harmonic mean over directions.", "The distance to the next band is the least at one k-point, among the states within 0.1 eV of the edge.", "Coordinates of k are in the reciprocal axes of the conventional cell.", "The remaining notes are on the crystal's structure and ground state.", "In a crystal of molecules, the gap in r²SCAN+rVV10 was typically 35 to 45% narrower than by G₀W₀ in our tests."], "caution": "Some of these results are doubtful; see the notes after them.", "structure": {"cell": {"a": 6.342, "b": 12.579, "c": 11.019, "beta": 111.6}, "sites": [["Si", "4e", 0.0678, 0.0908, 0.4919], ["Si", "4e", 0.2939, 0.5043, 0.2731], ["N", "4e", 0.1375, 0.5071, 0.1108], ["Cl", "4e", 0.05, 0.7257, 0.9561], ["Cl", "4e", 0.0977, 0.0289, 0.8778], ["Cl", "4e", 0.3133, 0.1307, 0.4242], ["Cl", "4e", 0.4422, 0.6475, 0.3317], ["Cl", "4e", 0.469, 0.611, 0.6939]], "relaxed_in": "r²SCAN+rVV10", "starting_structure": "a measured one from the Crystallography Open Database"}, "values": {"electron_mass_mₑ": 0.67, "electron_masses_by_direction_mₑ": {"at 21° from a": 0.58, "along b": 0.62, "at 21° from the normal to the ab plane": 0.87}, "electron_density_of_states_mass_mₑ": 0.64, "effective_density_of_conduction_states_at_300_K_per_cm3": 1.3e+19, "conduction_bottom_at": "Γ", "distance_to_the_next_conduction_band_eV": 0.31, "hole_mass_mₑ": 11, "hole_masses_by_direction_mₑ": {"at 5° from the normal to the ab plane": 7.2, "at 5° from a": 11, "along b": 32}, "hole_density_of_states_mass_mₑ": 12, "effective_density_of_valence_states_at_300_K_per_cm3": 1e+21, "valence_top_at": "near k = (0.15, 0, −0.38)", "distance_to_the_next_valence_band_eV": 0.0}, "ground_state": {"method": "r²SCAN+rVV10", "program": "dft", "energy_above_hull_meV_per_atom": 30, "magnetic_order": "none"}, "notes_on_the_results": {"notes": ["The remaining notes are on the crystal's structure and ground state.", "Its volume ends 7% smaller than in the measured structure from which it began. The calculation leaves out thermal and zero-point expansion."], "on_the_method": {"known_error": "We have no test on crystals of molecules or on bands as narrow as its holes', whose masses depend strongly on the functional, and whose real carriers often hop as small polarons."}}, "run_times": {"this_property": ["r²SCAN+rVV10 single point with band energies, 6 runs (32 atoms, 12 k-points): from 10 s (bands at 1 k-point) to 99 s (bands at 320 k-points) on 16 vCPUs (AMD EPYC), summing to 6.0 min.", "BoltzTraP2, band interpolation and Boltzmann transport (32 atoms, 7 bands, 355 irreducible k-points): 3 s on 4 vCPUs (AMD EPYC).", "Together these used 96 vCPU-minutes."]}}